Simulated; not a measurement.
{"formula": "Ni5Cr(PO4)6", "space_group": "R3", "property": "orbital make-up of the electronic states", "method": {"name": "r²SCAN+U (U = 2.4 eV on Ni and 1 eV on Cr), with Löwdin's projections of the states", "program": "our DFT code", "known_error": "In our tests on eleven compounds of Cr to Ni, VASP's U, which acts on other orbitals than our DFT code's, gave the d states 1 to 9 points more of the valence edge, in one made the lowest empty state another band's, and moved the d states' centre up by up to 0.4 eV and the anion's p down by up to 0.6 in the five where those were compared, while another choice of orbitals often changes a share by 10 to 60% of itself."}, "notes": ["Our DFT code projects the states on free atoms' orbitals, made orthogonal by Löwdin's method, and our own script averages over energy, so counts and shares are approximate.", "A shell's centre is the mean energy of the middle 80% of its filled states, over all its element's atoms, and its marks are the means around their 10% and 90% points. Its count includes its share of the bonds, so a formally empty shell has one too.", "What a shell has below the lowest energy that is counted, as in the 2s bands of N, O and F, is left out, so its count can be short.", "Energies are from the valence-band top, and states are counted down to −12 eV. A shell may have gaps between its marks, so its centre is a mean and needn't be a level. Weight in a distant band can pull a mark far out, and the centre too.", "The U lowers the filled states of the shell that it acts on and raises the empty ones, so these figures depend on its size.", "The shares of the highest filled and the lowest empty state are means over any states that are degenerate with them. Those within 0.3 eV can differ, since a flatter band nearby can outweigh that state.", "The rest of the states lies in shells that aren't named, such as most elements' outer s, or in no orbital, as between the atoms. Most metals' empty p shells aren't projected on, so their neighbours' counts and shares take in part of that weight.", "The remaining notes are on the crystal's structure and ground state.", "In our tests on oxides, the gap in r²SCAN with a U missed measured ones by 0.5 eV on average, and was about as often too wide as too narrow.", "r²SCAN+U can choose the wrong magnetic order, or give one to a crystal that really has none."], "caution": "The crystal's structure or ground state is in some doubt; see the notes after the results.", "structure": {"cell": {"a": 8.473, "c": 20.234}, "sites": [["Ni", "3a", 0, 0, 0], ["Ni", "3a", 0, 0, 0.1401], ["Ni", "3a", 0, 0, 0.2799], ["Ni", "3a", 0, 0, 0.5042], ["Ni", "3a", 0, 0, 0.6425], ["Cr", "3a", 0, 0, 0.7841], ["P", "9b", 0.0032, 0.295, 0.8919], ["P", "9b", 0.0352, 0.6675, 0.0605], ["O", "9b", 0.0062, 0.8061, 0.4542], ["O", "9b", -0.0052, 0.8236, 0.0679], ["O", "9b", 0.0548, 0.2192, 0.9515], ["O", "9b", 0.0442, 0.2005, 0.5726], ["O", "9b", 0.1373, 0.676, 0.9972], ["O", "9b", 0.1515, 0.4754, 0.4961], ["O", "9b", 0.1563, 0.4885, 0.8775], ["O", "9b", 0.1768, 0.6876, 0.3859]], "relaxed_in": "r²SCAN+U (U = 2.4 eV on Ni and 1 eV on Cr)", "starting_structure": "a calculated one from the Materials Project"}, "values": {"filled_shells": {"Ni 3d": {"electrons_per_atom": 8.1, "centre_eV": -2.7, "lower_mark_eV": -5.5, "upper_mark_eV": -0.9}, "Cr 3d": {"electrons_per_atom": 3.9, "centre_eV": -3.63, "lower_mark_eV": -7.4, "upper_mark_eV": -0.7}, "P 3p": {"electrons_per_atom": 1.0, "centre_eV": -5.27, "lower_mark_eV": -6.9, "upper_mark_eV": -2.1}, "O 2p": {"electrons_per_atom": 5.0, "centre_eV": -3.21, "lower_mark_eV": -7.0, "upper_mark_eV": -0.6}}, "shares_within_0.3_eV_of_the_valence_band_top_percent": {"O 2p": 76, "Ni 3d": 19, "Cr 3d": 3, "the rest": 2}, "shares_within_0.3_eV_of_the_conduction_band_bottom_percent": {"O 2p": 71, "Cr 3d": 17, "Ni 3d": 8, "P 3p": 1, "the rest": 3}, "shares_of_the_highest_filled_state_percent": {"O 2p": 76, "Ni 3d": 22, "Cr 3d": 1, "the rest": 1}, "shares_of_the_lowest_empty_state_percent": {"O 2p": 90, "Ni 3d": 6, "P 3p": 1, "the rest": 3}}, "ground_state": {"method": "r²SCAN+U", "program": "our DFT code", "energy_above_hull_meV_per_atom": 131, "magnetic_order": "antiferromagnetic"}, "notes_on_the_results": {"notes": ["The remaining notes are on the crystal's structure and ground state.", "The electrons with a U may settle in several states, and this is the lowest that a search found in this cell."]}, "run_times": {"this_property": ["Our DFT code, r²SCAN+U single point with density of states (72 atoms, 4×4×4 k-mesh, 8×8×8 k-mesh for the density of states, spin-polarised): 32 min on 16 vCPUs (Intel Xeon)."]}}